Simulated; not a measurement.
{"formula": "BaCuAlSi2", "space_group": "I-4m2", "property": "relaxed structure and formation energy", "method": {"name": "r²SCAN", "program": "dft", "known_error": "On alloys and other crystals with few anions or none in our tests, it missed measured formation enthalpies by 0.05 eV per atom and volumes by 1.5% on average. Its competing phases and elements may have used any of our builds. Put on one zero, their energies agreed within 0.13 meV per atom in nine of ten, but about one magnetic run in fifty ended in another state."}, "notes": ["A learned potential took the relaxation's first steps, and DFT finished it. No distortion of lower symmetry was looked for, except any that an order of spins or orbitals brings, so the crystal may be unstable against one.", "The hull is built from a list of measured and predicted phases of these elements, in the same method. Most of those were relaxed by a learned potential and then loosely by DFT, which in a few left the potential's cell as it was.", "In our tests the cohesive energies of 22 transition metals missed by 0.4 eV per atom on average, and a compound carries its elements' errors in proportion.", "The states at the Fermi level are averaged over about 0.1 eV.", "The formation energy is relative to bcc Ba, fcc Cu, fcc Al and diamond Si.", "Our list of phases has no other structure of this formula, so none was compared."], "structure": {"cell": {"a": 4.386, "c": 10.317}, "sites": [["Ba", "2a", 0, 0, 0], ["Cu", "2c", 0, 0.5, 0.25], ["Al", "2d", 0, 0.5, 0.75], ["Si", "4e", 0, 0, 0.378]], "relaxed_in": "r²SCAN", "before_relaxation": {"source": "a calculated one from the Alexandria database", "space_group": "I-4m2", "cell": {"a": 4.4, "c": 10.405}, "sites": [["Ba", "2a", 0, 0, 0], ["Cu", "2c", 0, 0.5, 0.25], ["Al", "2d", 0, 0.5, 0.75], ["Si", "4e", 0, 0, 0.3782]]}}, "values": {"formation_energy_eV_per_atom": -0.318, "energy_above_hull_meV_per_atom": 55, "cohesive_energy_eV_per_atom": 4.09, "band_gap_eV": 0.0, "states_at_fermi_level_per_eV_per_atom": 0.19, "unenhanced_sommerfeld_coefficient_mJ_per_K2_per_mol_of_atoms": 0.44, "density_g_per_cm3": 4.75, "volume_Å3_per_atom": 19.85, "magnetic_order": "none", "dimensions_of_bonding": 3, "is_polar": false, "nearest_neighbours_Å": {"Si–Si": 2.52, "Al–Si": 2.56, "Cu–Si": 2.56, "Ba–Si": 3.35}, "neighbours": {"Ba": "8 Si at 3.35 Å, 4 Cu at 3.39 Å and 4 Al at 3.39 Å [2 more Si at 3.90 Å]", "Cu": "4 Si at 2.56 Å, 4 Al at 3.10 Å and 4 Ba at 3.39 Å", "Al": "4 Si at 2.56 Å, 4 Cu at 3.10 Å and 4 Ba at 3.39 Å", "Si": "1 Si at 2.52 Å, 2 Cu at 2.56 Å, 2 Al at 2.56 Å and 4 Ba at 3.35 Å [1 more Ba at 3.90 Å]"}, "lowest_mixture_of_other_formulas": [{"formula": "Ba2CuSi3", "space_group": "Fddd", "share_of_atoms": 0.406, "formation_energy_eV_per_atom": -0.499, "structure_is_by_analogy": true}, {"formula": "CuAl", "space_group": "C2/m", "share_of_atoms": 0.231, "formation_energy_eV_per_atom": -0.238, "structure_is_from": "the Materials Project"}, {"formula": "BaAl2Si2", "space_group": "Pnma", "share_of_atoms": 0.211, "formation_energy_eV_per_atom": -0.369, "structure_is_from": "the Materials Project"}, {"formula": "Ba4Cu3Si20", "space_group": "Pm-3n", "share_of_atoms": 0.152, "formation_energy_eV_per_atom": -0.246, "structure_is_from": "the Materials Project"}], "energy_above_that_mixture_meV_per_atom": 55}, "notes_on_the_results": {"notes": ["No moments survive from a start with parallel spins.", "Its electrons could fill whole bands, but these overlap the next by at least 0.85 eV."]}, "run_times": {"relaxation_and_ground_state": ["The learned potential PET-MAD, first guess at the structure, which DFT may not use (5 atoms): 17 s on 4 vCPUs (AMD EPYC).", "r²SCAN single point, 4 runs (5 atoms): from 7 s (400 k-points, light settings) to 19 s (400 k-points, spin-polarised, light settings) on 4 vCPUs (Intel Xeon), summing to 52 s.", "r²SCAN relaxation, 2 runs (5 atoms): 11 s (400 k-points, 6 steps) and 44 s (864 k-points, 5 steps) on 4 vCPUs (Intel Xeon).", "r²SCAN single point with band energies (5 atoms, 512 k-points, bands at 199 k-points): 18 s on 4 vCPUs (Intel Xeon).", "Together these used 9.5 vCPU-minutes."]}}